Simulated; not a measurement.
{"step": "MoO2Br* → MoOBr* + O*", "face": "tetragonal MoSi₂(110)", "about": "Part of a network of reactions for the thermal atomic layer deposition of MoSi2 on itself. The slab was cut from the crystal at rev-vdW-DF2's lattice (a = 3.215, c = 7.867 Å), and is 6.8 Å thick, with its lowest 50% of atoms held and Mo and Si outermost. In rev-vdW-DF2 its surface energy is 8% above that of the lowest face that was tried, (112), at chemical potentials midway between those of the film's equilibria with its two neighbouring solids. In rev-vdW-DF2's tests of this slab with Cl, CO and an adatom, a finer k-mesh than the energies' moved an energy of adsorption by up to 0.005 eV (0.2%), a wider cell (where the site was the same) by 0.007 eV (0.3%), and more held layers by 0.04 eV (2.1%), where the percentages are of those energies' mean size. The film is taken to be this form of the crystal, though it may grow in another, or be amorphous.", "method": "Plane-wave PAW DFT in our DFT code. rev-vdW-DF2 made the structures and vibrations, from starts that learned potentials proposed, and r²SCAN+rVV10, optB88-vdW and RPBE are single points on those structures. optB88-vdW is close kin to rev-vdW-DF2, so their agreement shows little, and RPBE has no dispersion, so it binds large fragments too weakly. A star marks what is adsorbed. Each fragment is alone in its cell on a clean face, where a film that grows is crowded and rough. Energies are electronic, with no zero-point energy unless they say so. The slab is Mo28Si56, with its lowest 42 atoms held, in a cell of 1.25 nm² by 22.5 Å, with a dipole correction. Its k-mesh is 2×2 shifted for structures and 3×3 for energies, which are extrapolated from a Gaussian smearing of 0.2 eV. Each energy had a search for lower electronic states. rev-vdW-DF2's also tested for a magnet, and the other methods have spin only where it found one. Wavenumbers are with the slab held still, so by the reduced mass the stretch of a bond to one of its atoms is too low, by up to about half where that atom is much the lighter. Reactants and products are each at their lowest found, and apart, from runs that aren't among those timed here. Atoms count as bonded within 1.22 times the sum of their covalent radii plus 0.1 Å, and hollows of different stacking aren't told apart.", "search": "The learned potential PET-MAD began 18 scans and 40 guesses with the bonds half made, and refined the lowest, which it also tried at 24 other places. Another learned potential climbed from 32 copies of the lowest tops. DFT tried 3 of the lowest paths, and a lower one may exist. Moves between sites and conformers are taken to be faster than the step. One calculator jumped between all these structures, which is the likely cause of any warning on its trajectory's energy.", "known_errors": ["Against 15 barriers of small molecules on Ru, Rh, Ir and NiAl, derived from measurements (three are those of functionals that match molecular beams, one of them RPBE), the mean absolute error was 0.41 eV (46% of the mean size) in rev-vdW-DF2, 0.50 (55%) in r²SCAN+rVV10, 0.35 (39%) in optB88-vdW and 0.16 (18%) in RPBE. On average rev-vdW-DF2 put the 7 from the gas 0.56 eV (77%) too low, the 5 splittings on the surface 0.29 eV (31%) too low and the 3 recombinations 0.28 eV (22%) too high. In rev-vdW-DF2, 29 differences between them of over 0.2 eV (0.87 on average) were 58% off, and 86% had the right sign. So rev-vdW-DF2 missed our pass mark (0.2 eV and 25%, with differences under 50% off and 85% right in sign). RPBE met it. Trends between faces are barely tested. No measured case had a halogen, a precursor or a large ligand, or was on Mo or a silicide.", "In all 26 whole reactions that were checked against tabulated enthalpies (of metal halides, carbonyls and RuO₄), all four methods put the way from the gaseous precursor to the film too far uphill, by a mean 1.6 to 1.9 eV a molecule (47% to 57% of the mean size). Their spread doesn't show this error, and how it's shared among the steps is unknown.", "A random 162 steps were searched again on PET-MAD alone, about three times as hard and from another seed. In rev-vdW-DF2 its top was over 0.1 eV lower (about 14% of a typical barrier) in 24, and that much higher in 11. Only 10 of the lower ones were converged saddles that lead to the products, and those were at most 0.5 eV lower.", "As a test of the program alone, VASP made r²SCAN+rVV10 single points on the same structures for 1099 steps of smaller fragments without spin. Its barriers differed from our DFT code's by a mean 0.004 eV (0.6% of their mean size), and by at most 0.03."], "outcome": "On the lowest proposed path DFT couldn't converge this step's saddle, so the barrier is only an estimate, which may be too high or too low. The top is no stationary point: DFT relaxed it with its reacting coordinates held where PET-MAD's path was highest, and with springs on any other bond within the adsorbate that was about to part. ", "reaction_energy_eV": {"rev-vdW-DF2": -0.22, "r²SCAN+rVV10": -0.4, "optB88-vdW": -0.24, "RPBE": -0.19, "range": "0.21 eV, 80% of their mean size (0.18 eV without RPBE)", "signs": "agree"}, "in_rev-vdW-DF2": {"apart": {"MoO2Br*": "Mo to 2 Mo and 2 Si; Br to 1 Mo; O to 1 Mo (×2)", "MoOBr*": "Mo to 2 Mo and 2 Si; Br to 1 Mo; O to 1 Mo", "O*": "O to 1 Mo and 2 Si"}, "at_the_top": {"bonds_to_the_slab_Å": {"Mo1–Si(s)": [2.35, 2.5], "Mo1–Mo(s)": [2.83, 3.12], "Br2–Mo(s)": [2.72], "O3–Si(s)": [1.73], "O3–Mo(s)": [2.25], "O4–Mo(s)": [2.0]}, "own_bonds_Å": {"Mo1–Br2": 2.52, "Mo1–O3": 2.41, "Mo1–O4": 1.83}, "bader_charge_e": -1.83, "bader_charges_e": {"Mo1": 0.93, "Br2": -0.5, "O3": -1.35, "O4": -0.92}, "work_function_eV": {"clean": 4.45, "with_it": 4.58}, "d_band_centre_of_the_bonded_atoms_when_clean_eV": -0.11, "largest_move_of_a_slab_atom_Å": 0.38, "wavenumbers_cm-1": "56i 56 102 129 163 198 213 255 305 432 515 677", "structure_Å": "Mo1 0.00 0.00 1.81; Br2 2.06 -1.14 2.70; O3 -2.10 -1.09 1.36; O4 -1.10 1.46 1.96; Si(s) -0.34 -1.04 -0.28; Si(s) 1.42 1.25 0.17; Mo(s) -1.26 1.76 -0.01; Mo(s) 2.16 -1.33 -0.01; Si(s) -3.00 -0.28 0.12; Mo(s) -2.14 -2.82 -0.08"}}, "run_times": ["a search for a fragment's poses with the learned potential PET-MAD (88 atoms): 653 s on 16 vCPUs (Intel Xeon).", "a search for a step's saddles with the learned potential PET-MAD (88 atoms): 1,077 s on 16 vCPUs (Intel Xeon).", "rev-vdW-DF2 search for a saddle and its ends in our DFT code, with the learned potential PET-MAD choosing the steps (88 atoms): 3,697 s on 16 vCPUs (AMD EPYC).", "rev-vdW-DF2 relaxation of a slab in our DFT code (84 atoms): 23 s on 16 vCPUs (AMD EPYC).", "rev-vdW-DF2 single point on a slab in our DFT code, with a search for lower electronic states, 3 runs (84 to 88 atoms): 35 to 599 s each on 16 vCPUs (AMD EPYC, Intel Xeon).", "r²SCAN+rVV10 single point on a slab in our DFT code, with a search for lower electronic states, 2 runs (84 to 88 atoms): 122 to 251 s each on 16 vCPUs (AMD EPYC, Intel Xeon).", "optB88-vdW single point on a slab in our DFT code, with a search for lower electronic states, 2 runs (84 to 88 atoms): 51 to 63 s each on 16 vCPUs (AMD EPYC, Intel Xeon).", "RPBE single point on a slab in our DFT code, with a search for lower electronic states, 2 runs (84 to 88 atoms): 72 to 101 s each on 16 vCPUs (Intel Xeon).", "searches for saddles and their ends with a learned potential, and not DFT (88 atoms): 17 s on one shared H100.", "rev-vdW-DF2 force constants of an adsorbate by finite differences in our DFT code (88 atoms): 544 s on 16 vCPUs (AMD EPYC)."]}